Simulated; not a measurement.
{"formula": "Pd3VTe4", "space_group": "P-43m", "property": "optical response and colour of a metal", "method": {"name": "r²SCAN+rVV10", "program": "dft", "known_error": "In our tests on 21 metals, its reflectance near 633 nm missed the measured one by 4 percentage points in the median, but by 19 to 28 in copper, TiN and AuAl₂, and in an earlier test by 38 in VN."}, "notes": ["The spectrum is that of independent particles, without local fields or spin–orbit coupling. The free electrons' damping isn't calculated, but taken as 0.1 eV. The transitions between bands are smeared by 0.1 eV, and their lifetimes, which would smooth peaks and dips, are left out.", "A reflectance is a flat surface's at normal incidence, and the colour is that of its mirror reflection in daylight. They and ε are means over polarisations. The film is free-standing and has that mean ε, and the sunlight is AM1.5G. The sphere is far smaller than the wavelength, and a value for a range is a mean over photon energy. The dip is the lowest clear local minimum from 390 to 750 nm, and its place is only rough.", "These are the figures of the magnetic order that is given, and can change much with that order. The plasma energy and colour can be far off if the moments are false.", "The lowest plasmon is taken as the first energy at which ε₁ rises through zero with an ε₂ under 2, or under 5 if that zero is sharp. The strongest peak of energy loss can lie far higher. Over 8 eV ε₁ often grazes zero, so the plasmon can be many eV wide, and another zero could have counted. Its energy hasn't been tested against measurement.", "The remaining notes are on the crystal's structure and ground state.", "r²SCAN+rVV10 can give a metal moments that are too large, or that the real one lacks, and can choose the wrong order."], "values": {"unscreened_plasma_energy_of_free_electrons_eV": 2.64, "lowest_plasmon_eV": 15.39, "interband_onset_eV": null, "reflectance_percent": {"450 nm": 38, "550 nm": 41, "633 nm": 37, "650 nm": 41}, "permittivity_at_633_nm": {"ε1": 0.86, "ε2": 8.1}, "dip_in_reflectance": {"wavelength_nm": 620, "reflectance_percent": 35}, "interband_ε2": {"0.5 eV": 47, "0.75 eV": 18, "1 eV": 18, "1.25 eV": 25, "1.5 eV": 16, "2 eV": 8.3, "3 eV": 8.9, "5 eV": 4.1}, "colour_CIELAB": {"L*": 69, "a*": -1, "b*": 2, "C*": 2}, "sunlight_absorbed_by_an_opaque_piece_percent": 52, "daylight_through_a_10_nm_film_percent": 42, "absorption_of_a_small_sphere_in_water_um2_per_um3": {"400 to 700 nm": 22, "700 to 1350 nm": 7.8}, "mean_interband_ε2_from_800_to_2500_nm": 22}, "structure": {"cell": {"a": 5.959}, "sites": [["Pd", "3c", 0, 0.5, 0.5], ["V", "1b", 0.5, 0.5, 0.5], ["Te", "4e", 0.2446, 0.2446, 0.2446]], "relaxed_in": "r²SCAN+rVV10", "starting_structure": "a calculated one, made by putting other elements into a structure from the Materials Project or the Crystallography Open Database and relaxing it with the learned potential PET-OMat"}, "ground_state": {"method": "r²SCAN+rVV10", "program": "dft", "energy_above_hull_meV_per_atom": 137, "magnetic_order": "ferromagnetic"}, "notes_on_the_results": {"notes": ["The mean ε₁ first rises through zero at 0.85 eV, but with an ε₂ of 16 that is too damped to count as a plasmon. The lowest zero that is sharp, or has little loss, is the plasmon at 15.39 eV.", "Up to 8 eV, the mean ε₂ of the transitions between bands has local peaks of 25 at 1.2 eV and 7.0 at 6.6 eV. It is already over 1 at 0.3 eV, the lowest energy that is looked at, so no onset is given. A clear window, in which it stays under 1 just above the plasmon, is looked for only where the plasmon lies under 5 eV.", "Between 0.5 and 5 eV, a small sphere of it in water absorbs with its most prominent peak at 3.80 eV, where its cross-section for each volume is 71 μm² per μm³ and ε is −1.1 + 4.3i. The sphere's plasmon needs ε₁ near −3.5 and a small ε₂."]}, "run_times": {"this_property": ["r²SCAN+rVV10 single point with independent-particle optics (8 atoms, 500 k-points, 79 empty bands, k·p interpolation between the k-points, spin-polarised): 3.3 h on 16 vCPUs (AMD EPYC)."]}}